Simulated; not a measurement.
{"step": "TiCl* + H* → Ti* + HCl*", "face": "Al₃Ti(110)", "about": "Part of a network of reactions for the thermal atomic layer deposition of Al3Ti on itself. The slab was cut from the crystal at rev-vdW-DF2's lattice (a = 3.833, c = 8.610 Å), and is 8.1 Å thick, with its lowest 57% of atoms held and Al outermost. In rev-vdW-DF2 it had the lowest surface energy of 23 endings of 9 low-index faces that aren't polar, each in its smallest cell, at chemical potentials midway between those of the film's equilibria with its two neighbouring solids. In rev-vdW-DF2's tests of this slab with Cl, CO and an adatom, a finer k-mesh than the energies' moved an energy of adsorption by up to 0.03 eV (1.9%), a wider cell (where the site was the same) by 0.007 eV (0.5%), and more held layers by 0.07 eV (4.5%), where the percentages are of those energies' mean size.", "method": "Plane-wave PAW DFT in our DFT code. rev-vdW-DF2 made the structures and vibrations, from starts that learned potentials proposed, and r²SCAN+rVV10, optB88-vdW and RPBE are single points on those structures. optB88-vdW is close kin to rev-vdW-DF2, so their agreement shows little, and RPBE has no dispersion, so it binds large fragments too weakly. A star marks what is adsorbed. Each fragment is alone in its cell on a clean face, where a film that grows is crowded and rough. Energies are electronic, with no zero-point energy unless they say so. The slab is Al66Ti18, with its lowest 48 atoms held, in a cell of 1.40 nm² by 25 Å, with a dipole correction. Its k-mesh is 2×2 shifted for structures and 3×3 shifted for energies, which are extrapolated from a Gaussian smearing of 0.2 eV. Each energy had a search for lower electronic states. rev-vdW-DF2's also tested for a magnet, and the other methods have spin only where it found one. Wavenumbers are with the slab held still, so by the reduced mass the stretch of a bond to one of its atoms is too low, by up to about half where that atom is much the lighter. Reactants and products are each at their lowest found, and apart, from runs that aren't among those timed here. Atoms count as bonded within 1.22 times the sum of their covalent radii plus 0.1 Å, and hollows of different stacking aren't told apart.", "search": "The learned potential PET-MAD began 18 scans and 40 guesses with the bonds half made, and refined the lowest, which it also tried at 24 other places. Another learned potential climbed from 32 copies of the lowest tops. DFT tried 5 of the lowest paths, and a lower one may exist. Moves between sites and conformers are taken to be faster than the step. One calculator jumped between all these structures, which is the likely cause of any warning on its trajectory's energy.", "known_errors": ["Against 15 barriers of small molecules on Ru, Rh, Ir and NiAl, derived from measurements (three are those of functionals that match molecular beams, one of them RPBE), the mean absolute error was 0.41 eV (46% of the mean size) in rev-vdW-DF2, 0.50 (55%) in r²SCAN+rVV10, 0.35 (39%) in optB88-vdW and 0.16 (18%) in RPBE. On average rev-vdW-DF2 put the 7 from the gas 0.56 eV (77%) too low, the 5 splittings on the surface 0.29 eV (31%) too low and the 3 recombinations 0.28 eV (22%) too high. In rev-vdW-DF2, 29 differences between them of over 0.2 eV (0.87 on average) were 58% off, and 86% had the right sign. So rev-vdW-DF2 missed our pass mark (0.2 eV and 25%, with differences under 50% off and 85% right in sign). RPBE met it. Trends between faces are barely tested. No measured case had a halogen, a precursor or a large ligand, or was on Mo or a silicide.", "In all 26 whole reactions that were checked against tabulated enthalpies (of metal halides, carbonyls and RuO₄), all four methods put the way from the gaseous precursor to the film too far uphill, by a mean 1.6 to 1.9 eV a molecule (47% to 57% of the mean size). Their spread doesn't show this error, and how it's shared among the steps is unknown.", "A random 162 steps were searched again on PET-MAD alone, about three times as hard and from another seed. In rev-vdW-DF2 its top was over 0.1 eV lower (about 14% of a typical barrier) in 24, and that much higher in 11. Only 10 of the lower ones were converged saddles that lead to the products, and those were at most 0.5 eV lower.", "As a test of the program alone, VASP made r²SCAN+rVV10 single points on the same structures for 1099 steps of smaller fragments without spin. Its barriers differed from our DFT code's by a mean 0.004 eV (0.6% of their mean size), and by at most 0.03."], "outcome": "The top is a saddle that was converged on DFT's forces, with a negative curvature along its mode. DFT relaxations from its two sides gave the structures before and after it. Those could stop at 0.05 eV/Å, so either may be a shelf and no true minimum.", "top_above_the_reactants_eV": {"rev-vdW-DF2": 2.25, "r²SCAN+rVV10": 2.44, "optB88-vdW": 2.28, "RPBE": 2.11, "range": "0.33 eV, 15% of their mean size (0.19 eV without RPBE)"}, "reaction_energy_eV": {"rev-vdW-DF2": 2.24, "r²SCAN+rVV10": 2.44, "optB88-vdW": 2.27, "RPBE": 2.15, "range": "0.29 eV, 13% of their mean size (0.20 eV without RPBE)", "signs": "agree"}, "rates": {"about": "By transition-state theory, at kT/h over the highest in free energy of the top and the two sides, with no tunnelling, diffusion or count of equivalent paths. Where two fragments meet, a constant is per site, and is to be multiplied by both coverages. The adsorbate's atoms vibrate harmonically on a rigid slab, with imaginary modes and those under 50 cm⁻¹ raised to that, which understates the entropy of what is loosely bound.", "°C": [200, 300, 400], "forward": {"rev-vdW-DF2_zero_point_change_to_the_top_eV": -0.02, "rev-vdW-DF2_prefactor_over_the_top_at_300_°C_per_s": "1.5e+13", "log10_rate_constant_per_s": {"rev-vdW-DF2": [-10.7, -6.4, -3.4], "r²SCAN+rVV10": [-12.7, -8.1, -4.9], "optB88-vdW": [-11.0, -6.7, -3.7], "RPBE": [-9.2, -5.2, -2.4], "range": [3.5, 2.9, 2.5], "range_without_RPBE": [2.0, 1.7, 1.5]}}, "backward": {"rev-vdW-DF2_zero_point_change_to_the_top_eV": -0.01, "rev-vdW-DF2_prefactor_over_the_top_at_300_°C_per_s": "6.8e+11", "log10_rate_constant_per_s": {"rev-vdW-DF2": [11.9, 11.9, 11.8], "r²SCAN+rVV10": [11.9, 11.9, 11.9], "optB88-vdW": [11.9, 11.9, 11.8], "RPBE": [12.4, 12.3, 12.2], "range": [0.5, 0.4, 0.4], "range_without_RPBE": [0.0, 0.0, 0.1]}}}, "in_rev-vdW-DF2": {"apart": {"TiCl*": "Ti to 5 Al", "H*": "H to 2 Al and 1 Ti", "Ti*": "Ti to 4 Al and 1 Ti", "HCl*": "no bond to the slab"}, "along_the_path": {"before": {"eV_against_the_top_on_the_structures_mesh": -2.56, "parting_Ti1–Cl2_Å": 2.34, "forming_Cl2–H3_Å": 3.88, "bonded": "Ti to 4 Al and 1 Ti; Cl to 1 Al; H to 1 Al"}, "top": {"eV_against_the_top_on_the_structures_mesh": 0.0, "parting_Ti1–Cl2_Å": 4.08, "forming_Cl2–H3_Å": 1.33, "bonded": "Ti to 4 Al and 1 Ti"}, "after": {"eV_against_the_top_on_the_structures_mesh": 0.0, "parting_Ti1–Cl2_Å": 4.27, "forming_Cl2–H3_Å": 1.33, "bonded": "Ti to 4 Al and 1 Ti"}}, "at_the_top": {"bonds_to_the_slab_Å": {"Ti1–Ti(s)": [2.41], "Ti1–Al(s)": [2.76, 2.77, 2.79, 2.79]}, "own_bonds_Å": {"Cl2–H3": 1.33}, "bader_charge_e": 0.41, "bader_charges_e": {"Ti1": 0.56, "Cl2": -0.36, "H3": 0.21}, "work_function_eV": {"clean": 4.3, "with_it": 4.46}, "d_band_centre_of_the_bonded_atoms_when_clean_eV": 1.23, "moment_of_the_cell_μB": 1.34, "largest_move_of_a_slab_atom_Å": 0.12, "wavenumbers_cm-1": "22i 23 65 110 174 185 245 347 2248", "structure_Å": "Ti1 0.00 0.00 1.01; Cl2 -0.02 -3.15 3.60; H3 -0.01 -2.72 2.34; Ti(s) -0.01 0.03 -1.40; Al(s) 1.35 2.25 0.07; Al(s) -1.37 -2.20 0.05; Al(s) -1.37 2.25 0.07; Al(s) 1.36 -2.21 0.05"}}, "notes": ["In RPBE the top lies below the reactants or the products, so the barrier is only the rise to the higher of those."], "notes_on_the_results": {"doubts": ["The minimum just before the top, with the reactants side by side, lies 0.34 eV below them apart, so the barrier from there is that much higher."]}, "run_times": ["a search for a fragment's poses with the learned potential PET-MAD (86 atoms): 136 s on 16 vCPUs (AMD EPYC).", "a search for a step's saddles with the learned potential PET-MAD (87 atoms): 1,795 s on 16 vCPUs (AMD EPYC).", "rev-vdW-DF2 search for a saddle and its ends in our DFT code, with the learned potential PET-MAD choosing the steps, 2 runs (87 atoms): 1,191 to 1,296 s each on 16 vCPUs (AMD EPYC, Intel Xeon).", "rev-vdW-DF2 relaxation of a slab in our DFT code (84 atoms): 22 s on 16 vCPUs (AMD EPYC).", "rev-vdW-DF2 single point on a slab in our DFT code, with a search for lower electronic states, 3 runs (84 to 87 atoms): 16 to 466 s each on 16 vCPUs (AMD EPYC, Intel Xeon).", "r²SCAN+rVV10 single point on a slab in our DFT code, with a search for lower electronic states, 2 runs (84 to 87 atoms): 87 to 1,291 s each on 16 vCPUs (AMD EPYC, Intel Xeon).", "optB88-vdW single point on a slab in our DFT code, with a search for lower electronic states, 2 runs (84 to 87 atoms): 23 to 226 s each on 16 vCPUs (AMD EPYC, Intel Xeon).", "RPBE single point on a slab in our DFT code, with a search for lower electronic states, 2 runs (84 to 87 atoms): 21 to 126 s each on 16 vCPUs (AMD EPYC).", "searches for saddles and their ends with a learned potential, and not DFT (87 atoms): 13 s on one shared H100.", "rev-vdW-DF2 force constants of an adsorbate by finite differences in our DFT code (87 atoms): 317 s on 16 vCPUs (AMD EPYC)."]}